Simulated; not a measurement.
{"material": "amorphous SiO₂/largely crystalline HfO₂ with an oxide layer of 50% Be and 50% Mg, at 10.9×10¹⁴ cations/cm²", "family": "thinner and thicker dipole layers between amorphous silica and largely crystalline hafnia", "design": {"dopant": "Be", "codopant": "Mg", "share": 50, "cations": 12}, "added_cations_1e14_per_cm2": {"Be": 5.44, "Mg": 5.44}, "method": "Learned potentials made this structure. NEP89 quenched the two films, and PET-MAD relaxed them, and then, with every mass set to 25 u, melted the middle of the stack at 5000 K, held it at 3200 K for 4.5 ps, cooled it to 1400 K in 9 ps and then to 100 K, and relaxed it. r²SCAN at 500 eV (PAW, Γ point, dipole correction) then relaxed it for up to 12 steps, towards 0.12 eV/Å. Atoms tagged 0 stayed where the potentials put them, and those tagged 2 moved as one body. The undoped stacks' and crystalline oxides' values were calculated beforehand in the DFT code, with the same PAW files. A threshold shift is the vacuum step of a blank, which is the same stack with a layer of HfO₂, less this stack's. The blank's layer has as many cations as this one. What HSE06 adds to the blank is taken from a blank with eight. No cell was tested for whether bonds still join the silica to the hafnia.", "check_against_measurements": "At this dose the method failed its check. With La, Al and Y, mean shifts from the blank were 0.37 V off, where predicting no shift gives 0.29, though the three came out in the measured order. From the stack with no layer, which wasn't the check's zero, they were 0.20 V off. The measured values were interpolated or scaled from other doses, and the other elements and quantities are unchecked at this one. No measured shift was compared for Be. Measured with Mg alone, in other stacks: −0.2 V (Ritzenthaler et al., ICICDT 2015) and −0.5 V (Sato et al., VLSI Symposium 2008), both at unknown doses.", "limits": "There is no silicon channel, gate metal or fixed charge, and the layer was put at the interface by hand. The potentials have no explicit long-range electrostatics. PET-MAD's energies favour large dipoles more than r²SCAN's do, so it probably exaggerates differences between layers. The slab's free faces can set its gap. The melt's height is fixed by an assumed volume for each oxide, which the added thickness mostly repeats.", "note": "This is one small glass. Its step scatters from glass to glass by 0.6 to 1.2 V, depending on the layer, so only the mean of many is a prediction. A state's shares are as the DFT code divides it among the atoms, and another division would give other shares.", "zero_of_the_shifts": "The blank only adds HfO₂ to HfO₂, which should shift nothing, yet its vacuum step lies 0.41 ± 0.05 V from that of the stack with no layer, for an unknown cause. So the zero of these shifts is unsure by about that much, and those from the blank were mostly more negative than the measured ones. This layer's mean shift is negative from the blank and positive from the stack with no layer, so the calculation doesn't show which way it moves a threshold.", "threshold_shift_of_all_cells_V": {"mean": -0.399, "standard_error": 0.084, "cells": 128, "mean_from_the_stack_with_no_layer": 0.011}, "r2SCAN": {"vacuum_step_hafnia_less_silica_eV": -0.986, "slab_gap_eV": 4.018, "highest_filled_state_shares": {"O": 0.93, "Si": 0.01, "Hf": 0.0, "Mg": 0.02, "Be": 0.03}, "lowest_empty_state_shares": {"O": 0.55, "Si": 0.03, "Hf": 0.34, "Mg": 0.06, "Be": 0.03}, "threshold_shift_V": -0.16, "largest_force_left_eV_per_angstrom": 0.118, "dopants": {"Be": {"effective_coordination_number": 3.33, "oxygen_bond_angstrom": 1.592, "share_of_its_oxygens_on_Si": 0.42, "share_of_its_oxygens_on_Hf": 0.63}, "Mg": {"effective_coordination_number": 4.14, "oxygen_bond_angstrom": 2.021, "share_of_its_oxygens_on_Si": 0.53, "share_of_its_oxygens_on_Hf": 0.37}}, "Si_O_Si_bridges": 40, "oxygens_on_one_Si": 17, "O_O_bonds": 0}, "structure_from_the_learned_potentials": {"cell_angstrom": [10.5, 10.5, 28.0], "elements": "O Si Si O O Si Si O O Si O O Si O O O O O Si O O O O O O O O O Si O O Si O O O Si Si O O O Si O O O Si O O Si O O Si Si Si O Si O O O O Si O O Si Si Si O Si Si O O O O O O Hf O Hf Hf O O O O Hf Hf O Hf O O O O O O Hf Hf O O Hf Hf O O Hf O O Hf Hf O O O O Hf Hf O O Hf O O Hf O O O O O Hf O O Hf O Hf O Hf O O O O Hf O O O Hf O O O O Hf O Mg Be O Be Be O Mg Be O O Be O O O O Be O Mg O Mg Mg O Mg", "tags": "011101000001011010001111010101010000000011110111101000111001010111011001112211222121221112221211221122122221111211211122121212111222221211221121111111111111111111111111", "positions_angstrom": [[0.079, 10.281, 7.44], [9.274, 2.147, 10.512], [7.106, 5.288, 11.061], [1.333, 3.517, 9.591], [1.404, 2.57, 7.236], [6.964, 3.525, 8.846], [5.028, 10.358, 6.804], [2.867, 2.865, 5.126], [10.083, 4.404, 7.459], [9.795, 4.608, 5.848], [2.537, 8.238, 8.208], [8.243, 2.831, 9.502], [1.362, 2.436, 5.614], [6.402, 6.838, 17.681], [6.25, 0.56, 10.475], [9.0, 10.304, 5.28], [7.423, 6.699, 11.709], [5.268, 10.115, 8.383], [1.043, 3.939, 8.036], [8.203, 4.44, 5.497], [10.029, 1.085, 9.578], [10.008, 4.914, 13.512], [1.799, 2.222, 12.433], [0.013, 9.076, 9.498], [4.459, 1.349, 6.5], [9.56, 0.032, 19.228], [0.972, 0.906, 5.224], [5.81, 8.423, 10.328], [0.024, 10.211, 5.802], [10.236, 3.158, 11.408], [4.045, 9.175, 6.271], [4.578, 4.1, 10.419], [6.815, 3.069, 7.28], [0.403, 8.743, 5.281], [2.076, 5.134, 7.641], [9.358, 0.05, 8.492], [3.682, 5.298, 7.863], [0.218, 3.483, 5.087], [10.279, 6.094, 5.398], [7.656, 1.917, 5.161], [0.333, 4.724, 14.907], [0.853, 7.141, 12.747], [5.477, 5.036, 11.466], [3.482, 3.19, 11.196], [0.621, 7.326, 6.021], [3.946, 5.24, 9.455], [5.953, 2.147, 12.507], [6.311, 9.702, 9.592], [8.109, 9.576, 9.291], [2.228, 7.192, 5.81], [0.752, 7.597, 14.344], [4.264, 2.882, 5.972], [7.805, 0.562, 6.026], [8.265, 0.832, 7.571], [8.436, 0.607, 18.229], [5.572, 3.128, 9.592], [7.191, 5.077, 9.427], [6.435, 10.212, 6.022], [4.238, 3.925, 7.229], [1.87, 6.544, 11.568], [4.31, 6.599, 7.109], [1.263, 6.924, 10.11], [3.308, 7.849, 6.819], [1.559, 3.418, 11.237], [1.04, 7.979, 8.873], [7.1, 10.257, 12.93], [7.058, 3.302, 5.709], [6.883, 0.942, 11.889], [1.744, 4.942, 11.771], [5.545, 3.432, 5.092], [0.199, 7.421, 7.606], [7.848, 4.21, 11.99], [1.751, 4.449, 17.804], [9.757, 8.267, 14.31], [4.171, 3.806, 21.387], [0.289, 3.808, 22.861], [3.909, 9.044, 18.401], [5.651, 7.03, 15.631], [5.587, 5.561, 20.904], [3.057, 5.556, 21.099], [2.731, 0.304, 22.91], [7.363, 1.762, 18.629], [6.835, 2.055, 22.487], [0.377, 5.546, 18.735], [8.308, 5.556, 21.099], [6.836, 9.054, 22.487], [1.446, 7.238, 18.704], [4.783, 2.891, 14.564], [9.442, 7.451, 19.279], [7.98, 7.304, 22.911], [5.54, 3.809, 22.859], [5.584, 2.058, 20.902], [3.816, 1.844, 13.075], [1.586, 9.053, 22.489], [7.133, 2.749, 15.788], [9.292, 1.631, 17.244], [1.586, 5.554, 22.49], [4.172, 7.306, 21.388], [4.468, 2.393, 16.995], [10.442, 0.896, 13.99], [1.586, 2.055, 22.487], [0.29, 0.308, 22.86], [8.442, 10.377, 15.28], [9.423, 3.806, 21.387], [9.422, 7.307, 21.387], [0.289, 7.31, 22.863], [0.335, 2.059, 20.904], [7.415, 8.172, 15.756], [5.848, 0.383, 15.686], [0.451, 8.926, 18.684], [5.221, 5.545, 18.724], [3.058, 9.055, 21.099], [2.115, 9.751, 17.788], [9.149, 1.778, 15.209], [7.981, 0.304, 22.91], [7.556, 9.847, 17.692], [8.448, 3.658, 17.627], [6.65, 4.151, 18.332], [2.73, 7.302, 22.912], [3.057, 2.057, 21.098], [4.354, 8.656, 16.555], [8.307, 9.056, 21.099], [5.401, 2.176, 18.792], [2.732, 3.805, 22.913], [4.237, 7.27, 19.263], [9.421, 0.306, 21.386], [4.512, 0.347, 19.124], [6.665, 3.639, 13.95], [6.417, 5.474, 14.649], [4.171, 0.306, 21.386], [5.539, 0.31, 22.86], [0.337, 5.56, 20.905], [8.308, 2.057, 21.097], [5.539, 7.309, 22.863], [8.267, 7.517, 17.643], [0.336, 9.059, 20.903], [4.146, 10.431, 12.919], [4.25, 3.81, 19.25], [6.836, 5.554, 22.489], [5.586, 9.059, 20.904], [4.348, 5.498, 16.738], [9.906, 3.728, 15.879], [7.982, 3.804, 22.912], [3.128, 3.939, 16.512], [1.835, 4.036, 14.961], [3.34, 8.644, 13.177], [7.103, 10.064, 16.164], [8.514, 2.829, 13.694], [9.034, 8.925, 15.541], [9.225, 8.941, 10.344], [5.098, 7.943, 13.886], [9.103, 10.088, 13.116], [5.544, 1.933, 15.813], [9.238, 8.777, 11.77], [2.553, 1.145, 14.61], [1.311, 1.443, 13.741], [0.679, 6.296, 15.329], [1.977, 8.608, 14.607], [9.853, 8.665, 16.941], [9.12, 5.696, 17.419], [9.259, 3.813, 12.663], [3.304, 7.21, 11.872], [9.13, 7.098, 12.63], [8.469, 1.297, 11.628], [5.412, 7.296, 11.817], [5.663, 9.841, 14.056], [9.586, 3.91, 19.206], [2.66, 10.014, 15.815]]}, "structure_after_r2SCAN": {"cell_angstrom": [10.5, 10.5, 28.0], "elements": "O Si Si O O Si Si O O Si O O Si O O O O O Si O O O O O O O O O Si O O Si O O O Si Si O O O Si O O O Si O O Si O O Si Si Si O Si O O O O Si O O Si Si Si O Si Si O O O O O O Hf O Hf Hf O O O O Hf Hf O Hf O O O O O O Hf Hf O O Hf Hf O O Hf O O Hf Hf O O O O Hf Hf O O Hf O O Hf O O O O O Hf O O Hf O Hf O Hf O O O O Hf O O O Hf O O O O Hf O Mg Be O Be Be O Mg Be O O Be O O O O Be O Mg O Mg Mg O Mg", "tags": "011101000001011010001111010101010000000011110111101000111001010111011001112211222121221112221211221122122221111211211122121212111222221211221121111111111111111111111111", "positions_angstrom": [[0.079, 10.281, 7.44], [9.208, 2.195, 10.499], [6.999, 5.374, 11.01], [1.271, 3.541, 9.592], [1.404, 2.57, 7.236], [6.908, 3.564, 8.838], [5.028, 10.358, 6.804], [2.867, 2.865, 5.126], [10.083, 4.404, 7.459], [9.795, 4.608, 5.848], [2.537, 8.238, 8.208], [8.204, 2.894, 9.479], [1.362, 2.436, 5.614], [6.114, 7.029, 17.614], [6.248, 0.633, 10.395], [9.0, 10.304, 5.28], [7.299, 6.772, 11.69], [5.268, 10.115, 8.383], [1.043, 3.939, 8.036], [8.203, 4.44, 5.497], [9.975, 1.112, 9.594], [9.801, 5.085, 13.454], [1.671, 2.286, 12.393], [-0.016, 9.108, 9.477], [4.459, 1.349, 6.5], [9.238, 0.217, 19.145], [0.972, 0.906, 5.224], [5.764, 8.482, 10.35], [0.024, 10.211, 5.802], [10.135, 3.244, 11.388], [4.045, 9.175, 6.271], [4.518, 4.122, 10.423], [6.815, 3.069, 7.28], [0.403, 8.743, 5.281], [2.076, 5.134, 7.641], [9.358, 0.05, 8.492], [3.682, 5.298, 7.863], [0.218, 3.483, 5.087], [10.279, 6.094, 5.398], [7.656, 1.917, 5.161], [0.12, 4.876, 14.859], [0.75, 7.233, 12.738], [5.39, 5.076, 11.471], [3.396, 3.246, 11.191], [0.621, 7.326, 6.021], [3.911, 5.266, 9.454], [5.849, 2.212, 12.441], [6.305, 9.729, 9.591], [8.085, 9.574, 9.273], [2.228, 7.192, 5.81], [0.587, 7.732, 14.318], [4.264, 2.882, 5.972], [7.805, 0.562, 6.026], [8.265, 0.832, 7.571], [8.129, 0.799, 18.141], [5.522, 3.159, 9.595], [7.081, 5.139, 9.378], [6.435, 10.212, 6.022], [4.238, 3.925, 7.229], [1.761, 6.597, 11.575], [4.31, 6.599, 7.109], [1.181, 6.947, 10.1], [3.308, 7.849, 6.819], [1.434, 3.486, 11.235], [1.025, 8.004, 8.864], [6.969, 10.298, 12.846], [7.058, 3.302, 5.709], [6.796, 1.02, 11.841], [1.632, 5.0, 11.787], [5.545, 3.432, 5.092], [0.199, 7.421, 7.606], [7.744, 4.281, 11.897], [1.441, 4.638, 17.73], [9.591, 8.395, 14.27], [3.823, 4.013, 21.285], [-0.059, 4.016, 22.76], [3.653, 9.251, 18.34], [5.41, 7.162, 15.566], [5.238, 5.768, 20.803], [2.709, 5.763, 20.997], [2.383, 0.512, 22.808], [7.053, 1.947, 18.541], [6.487, 2.262, 22.386], [0.044, 5.724, 18.636], [7.96, 5.764, 20.998], [6.488, 9.262, 22.386], [1.103, 7.408, 18.637], [4.629, 3.048, 14.44], [9.104, 7.645, 19.188], [7.632, 7.512, 22.81], [5.192, 4.016, 22.758], [5.236, 2.266, 20.8], [3.69, 1.927, 13.008], [1.238, 9.261, 22.387], [6.912, 2.934, 15.726], [9.014, 1.817, 17.186], [1.237, 5.762, 22.388], [3.824, 7.514, 21.287], [4.216, 2.569, 16.874], [10.319, 1.02, 13.986], [1.237, 2.262, 22.386], [-0.058, 0.516, 22.759], [8.237, 10.53, 15.194], [9.075, 4.013, 21.286], [9.074, 7.515, 21.286], [-0.059, 7.518, 22.762], [-0.013, 2.267, 20.802], [7.175, 8.326, 15.645], [5.638, 0.572, 15.535], [0.155, 9.115, 18.604], [4.909, 5.746, 18.637], [2.71, 9.262, 20.998], [1.844, 9.915, 17.738], [8.995, 1.919, 15.154], [7.633, 0.512, 22.808], [7.265, 10.042, 17.58], [8.122, 3.837, 17.516], [6.329, 4.338, 18.252], [2.382, 7.51, 22.81], [2.709, 2.265, 20.997], [4.114, 8.867, 16.498], [7.959, 9.264, 20.998], [5.099, 2.387, 18.7], [2.383, 4.012, 22.811], [3.914, 7.46, 19.167], [9.073, 0.514, 21.285], [4.187, 0.578, 19.039], [6.493, 3.789, 13.867], [6.216, 5.622, 14.589], [3.823, 0.514, 21.285], [5.191, 0.517, 22.758], [-0.012, 5.768, 20.803], [7.96, 2.264, 20.996], [5.191, 7.516, 22.761], [7.978, 7.695, 17.545], [-0.012, 9.266, 20.802], [3.991, 10.518, 12.807], [3.908, 4.016, 19.12], [6.488, 5.762, 22.387], [5.238, 9.266, 20.803], [4.065, 5.688, 16.63], [9.691, 3.888, 15.815], [7.633, 4.012, 22.81], [2.856, 4.112, 16.488], [1.612, 4.168, 14.907], [3.146, 8.763, 13.093], [6.873, 10.268, 16.055], [8.351, 2.955, 13.652], [8.792, 9.065, 15.464], [9.189, 8.963, 10.322], [4.895, 8.064, 13.824], [8.978, 10.178, 13.069], [5.321, 2.119, 15.704], [9.178, 8.833, 11.748], [2.437, 1.259, 14.568], [1.191, 1.548, 13.72], [0.483, 6.436, 15.308], [1.809, 8.742, 14.566], [9.582, 8.838, 16.866], [8.815, 5.87, 17.296], [9.106, 3.923, 12.622], [3.193, 7.266, 11.848], [8.998, 7.152, 12.62], [8.395, 1.369, 11.627], [5.289, 7.378, 11.829], [5.502, 9.943, 13.954], [9.242, 4.107, 19.114], [2.489, 10.148, 15.772]]}, "run_times": ["melt and quench of 2 cells with the learned potential PET-MAD, 64 runs (168 atoms): 2,767 to 6,503 s each on 4 vCPUs (AMD EPYC, Intel Xeon).", "r²SCAN relaxation, 128 runs (168 atoms): 121 to 727 s each on 16 vCPUs (AMD EPYC, Intel Xeon).", "HSE06 single point, 4 runs (168 atoms): 395 to 955 s each on 16 vCPUs (AMD EPYC, Intel Xeon)."]}